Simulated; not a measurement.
{"formula": "TlZr2TaO8", "space_group": "Cmmm", "property": "electric field gradients and quadrupole couplings", "method": {"name": "r²SCAN", "program": "dft", "known_error": "In our tests on 74 crystals, 83 quadrupole couplings of various elements lay typically 10% from the measured ones, and within 25% four times in five, though small ones can be far off."}, "notes": ["The gradients are for atoms at rest. Vzz is the tensor's principal value of largest size. A coupling is the size of eQVzz/h, for the isotope's tabulated quadrupole moment Q (Stone, IAEA, INDC(NDS)-0833, 2021). A site's number counts its element's sites in the structure's order.", "Spin–orbit coupling is left out, which can move the gradients at and beside Tl and Ta. In our tests it moved some heavy elements' by next to nothing, and Bi's in Bi₂Se₃ by over half.", "We haven't compared a gradient at Tl with measurement, so the known error doesn't cover it.", "The remaining notes are on the crystal's structure and ground state.", "The gap in r²SCAN is typically 20 to 30% too narrow, by our tests."], "caution": "Some of these results are doubtful; see the notes after them.", "values": {"sites": {"Tl": {"Vzz_1e21_V_per_m2": -23.3, "asymmetry": 1.0}, "Zr": {"Vzz_1e21_V_per_m2": 9.12, "asymmetry": 0.07, "isotope": "91Zr", "quadrupole_coupling_size_MHz": 38.8, "highest_NQR_line_MHz": 11.6}, "Ta": {"Vzz_1e21_V_per_m2": 11.6, "asymmetry": 0.8, "isotope": "181Ta", "quadrupole_coupling_size_MHz": 886, "highest_NQR_line_MHz": 177}, "O1": {"Vzz_1e21_V_per_m2": 6.89, "asymmetry": 0.16, "Vzz_axis": "along a (towards a neighbouring Tl)", "isotope": "17O", "quadrupole_coupling_size_MHz": 4.27, "highest_NQR_line_MHz": 1.27}, "O2": {"Vzz_1e21_V_per_m2": -3.47, "asymmetry": 0.61, "Vzz_axis": "along b", "isotope": "17O", "quadrupole_coupling_size_MHz": 2.15, "highest_NQR_line_MHz": 0.606}, "O3": {"Vzz_1e21_V_per_m2": 3.32, "asymmetry": 0.7, "Vzz_axis": "at 73° to its shortest bond (to Ta)", "isotope": "17O", "quadrupole_coupling_size_MHz": 2.06, "highest_NQR_line_MHz": 0.572}}}, "structure": {"cell": {"a": 6.806, "b": 6.888, "c": 6.612}, "sites": [["Tl", "2a", 0, 0, 0], ["Zr", "4l", 0, 0.5, 0.2528], ["Ta", "2d", 0, 0, 0.5], ["O", "4g", 0.3142, 0, 0], ["O", "4h", 0.2965, 0, 0.5], ["O", "8n", 0, 0.1981, 0.2823]], "relaxed_in": "r²SCAN", "starting_structure": "a calculated one from the Alexandria database"}, "ground_state": {"method": "r²SCAN", "program": "dft", "energy_above_hull_meV_per_atom": 59, "magnetic_order": "none"}, "notes_on_the_results": {"notes": ["By Löwdin's projections, O1's p orbital along the axis of Vzz holds 1.54 electrons, and the two across it 1.72 each on average; O2's p orbital along the axis of Vzz holds 1.72 electrons, and the two across it 1.64 each on average; O3's p orbital along the axis of Vzz holds 1.61 electrons, and the two across it 1.69 each on average. These counts move charge from anions to cations, so they compare only between sites with like neighbours, and to about 0.03 electron. In our tests an imbalance of under 0.2 electron followed the gradient poorly.", "Where the asymmetry is near 1, Vzz's sign and axis say little."]}, "run_times": {"this_property": ["r²SCAN single point with electric field gradients (12 atoms, 256 k-points): 18 s on 4 vCPUs (Intel Xeon).", "r²SCAN single point (12 atoms, 256 k-points): 27 s on 4 vCPUs (Intel Xeon).", "Together these used 3.0 vCPU-minutes."]}}